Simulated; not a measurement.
{"formula": "KEuSiS4", "space_group": "P2_1", "property": "relaxed structure and ground state", "method": {"name": "vdW-DF3-opt2", "program": "VASP 6.6.1", "in_general": "The crystal is relaxed with density functional theory in VASP, a plane-wave PAW code, using vdW-DF3-opt2, a nonlocal van der Waals functional, with spin. DFT starts from a learned potential's guess (PET-MAD or PET-OMat) where that lies near the starting structure, and from the starting structure too where the guess goes far. A few collinear magnetic orders are tried wherever a moment survives, and the relaxation keeps the starting symmetry unless such an order lowers it. All this is at 0 K, for perfectly ordered crystals, without zero-point energy, spin–orbit coupling or a Hubbard U. VASP gives the energies, forces and stresses, and our own optimiser moves the atoms and the cell, with the stress corrected for the finite cutoff.", "caveats": ["The ground state's runs didn't search the filling of the open d or f shell, so a state of lower energy, perhaps with a gap, may have been missed."]}, "caution": "Some of these results are doubtful; see the notes after them.", "values": {"volume_Å3_per_atom": 24.55, "density_g_per_cm3": 3.36, "formation_energy_eV_per_atom": -1.364, "band_gap_eV": 0.0, "magnetic_order": "ferromagnetic", "net_spin_moment_μB_per_formula_unit": 6.01, "largest_atomic_spin_moment_μB": 6.38}, "structure": {"cell": {"a": 6.508, "b": 6.488, "c": 8.56, "beta": 108.05}, "sites": [["K", "2a", 0.2226, 0, 0.4331], ["Eu", "2a", 0.2693, 0.0237, 0.9468], ["Si", "2a", 0.2841, 0.4881, 0.1864], ["S", "2a", 0.0929, 0.4499, 0.9356], ["S", "2a", 0.0901, 0.4857, 0.343], ["S", "2a", 0.4773, 0.7494, 0.7653], ["S", "2a", 0.4841, 0.7561, 0.221]], "relaxed_in": "vdW-DF3-opt2", "starting_structure": "a measured one from the Crystallography Open Database", "before_relaxation": {"space_group": "P2_1", "cell": {"a": 6.426, "b": 6.582, "c": 8.566, "beta": 107.83}, "sites": [["K", "2a", 0.2251, 0, 0.434], ["Eu", "2a", 0.2701, 0.02, 0.9493], ["Si", "2a", 0.2835, 0.4871, 0.18], ["S", "2a", 0.0858, 0.441, 0.9343], ["S", "2a", 0.0884, 0.4863, 0.3355], ["S", "2a", 0.4795, 0.751, 0.7733], ["S", "2a", 0.4811, 0.7504, 0.2095]]}}, "measured": ["Measured at 170 K: a = 6.426 Å, b = 6.582 Å, c = 8.566 Å and β = 107.83° (Evenson and Dorhout, Inorganic Chemistry, 2001; COD 4319634). The relaxed volume is 0.4% smaller. In the measured cell, the relaxed fractional coordinates put every atom within 0.10 Å of its measured place."], "notes_on_the_results": {"notes": ["Relaxed KEuSiS₄: space group P2_1, 14 atoms in the primitive cell, 24.55 Å³ per atom, 3.36 g/cm³", "Neighbours: K has 8 S at 3.20 to 3.47 Å. Eu has 7 S at 2.84 to 2.98 Å [2 more S at 3.89 to 3.98 Å]. Si has 4 S (1 at 2.11 and 3 at 2.14 Å) [SiS₄ tetrahedron, angles 101 to 114°]. S1 has 1 Si at 2.14 Å, 2 Eu at 2.88 and 2.98 Å and 1 K at 3.20 Å. S2 has 1 Si at 2.11 Å, 1 Eu at 2.84 Å and 3 K (1 at 3.20, 1 at 3.29 and 1 at 3.47 Å). S3 and S4 have 1 Si at 2.14 Å, 2 Eu at 2.89 to 2.95 Å and 2 K at 3.25 to 3.42 Å. The shortest Eu–Si distance is 3.43 Å and K–Si 3.80 Å.", "Formation energy: −1.364 eV per atom, from bcc K (space group Im-3m), bcc Eu (space group Im-3m, antiferromagnetic in vdW-DF3-opt2), Si (space group Fd-3m) and orthorhombic S₈ (space group Fddd).", "A moment of about 6 μB marks Eu as trivalent, or nearly so. The real trivalent ion has no moment in its ground state, since its orbital moment, which is left out here, cancels its spin. Functionals also tend to put its one empty majority-spin 4f level too low, which can make a gap far too narrow.", "Magnetism: undecided, since the lowest states are too close to rank with confidence. One has opposed spins and no net moment, and the results here are for another, which is ferromagnetic, with a net moment of 6.01 μB per formula unit (μ₀M = 0.407 T). The moments within atomic spheres, whose radii are about 0.4 of each atom's shortest bond and so grow with it, are Eu 6.38, S1 −0.06, S2 −0.05, S3 −0.09, S4 −0.09 μB.", "This is the lowest state found from 11 collinear starts. On the structure relaxed from parallel spins, rougher runs with fewer k-points give the states these energies in meV per Eu, by the share of Eu–Eu pairs that are opposed: parallel, 0; none at 4.32 Å, none at 5.06 Å and all at 8.04 Å, +3.2; 1/4 at 4.32 Å, 1/4 at 5.06 Å and 1/4 at 8.04 Å, +12.8; none at 4.32 Å, all at 5.06 Å and none at 8.04 Å, +17.4; all at 4.32 Å, none at 5.06 Å and all at 8.04 Å, +26. With the full k-points, and relaxed only where that promised a gain, the best other state lies 3.3 meV per Eu higher. The list leaves out further states, from +19.7 up.", "Band gap (vdW-DF3-opt2): none, as the valence and conduction bands overlap, by at least 0.22 eV. The density of states at the Fermi level, averaged over about 0.1 eV, is 0.91 per eV per atom. Its spin polarisation is 96%, in favour of the majority spin. It is on the verge of being a half-metal, and isn't counted as one: the minority spin has a gap of 3.14 eV, with the Fermi level within 0.05 eV of its lower edge. But vdW-DF3-opt2 puts europium's filled 4f states too high, which often closes a gap, and makes what is said of the two spins unreliable. The electrons here nearly fill whole bands, so the real crystal may well be a semiconductor."], "on_the_method": {"caveats": ["A moment of about 6 μB marks Eu as trivalent, or nearly so. The real trivalent ion has no moment in its ground state, since its orbital moment, which is left out here, cancels its spin. Functionals also tend to put its one empty majority-spin 4f level too low, which can make a gap far too narrow.", "The density of states at the Fermi level, averaged over about 0.1 eV, is 0.91 per eV per atom. Its spin polarisation is 96%, in favour of the majority spin. It is on the verge of being a half-metal, and isn't counted as one: the minority spin has a gap of 3.14 eV, with the Fermi level within 0.05 eV of its lower edge. But vdW-DF3-opt2 puts europium's filled 4f states too high, which often closes a gap, and makes what is said of the two spins unreliable."]}}, "run_times": {"this_calculation": ["VASP, vdW-DF3-opt2 single point, 9 runs (14 atoms, spin-polarised): from 1.8 min (18 k-points, light settings) to 7.8 min (150 k-points) on 16 vCPUs, summing to 37 min.", "VASP, vdW-DF3-opt2 single point, 10 runs (spin-polarised): from 4.8 min (28 atoms, 36 k-points, light settings) to 64 min (56 atoms, 24 k-points, light settings) on 32 vCPUs, summing to 2.2 h.", "The learned potential PET-OMat, finite-difference Hessian to precondition DFT's relaxation, 2 runs: 9 s (14 atoms) and 25 s (56 atoms) on 4 vCPUs.", "VASP, vdW-DF3-opt2 relaxation (14 atoms, 60 k-points, spin-polarised, 4 steps): 23 min on 16 vCPUs (AMD EPYC).", "VASP, vdW-DF3-opt2 relaxation, unfinished (56 atoms, 18 k-points, spin-polarised): 5.0 h on 32 vCPUs (AMD EPYC).", "VASP, vdW-DF3-opt2 single point, unfinished (56 atoms, 48 k-points, spin-polarised): 10 h on 32 vCPUs (Intel Xeon).", "VASP, vdW-DF3-opt2 single point with band energies (14 atoms, 192 k-points, bands at 183 k-points, spin-polarised): 31 min on 16 vCPUs (Intel Xeon).", "Together these used 576 vCPU-hours."]}}